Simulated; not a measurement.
{"formula": "Cu2O", "space_group": "Fd-3m", "property": "quasiparticle band gap", "method": {"name": "G₀W₀ from r²SCAN with the DFT code's correction for the incomplete basis, without phonons or spin–orbit coupling, but for the values that name the coupling", "program": "The DFT code, with the basis correction from", "known_error": "In our tests on 40 compounds of Cu, G₀W₀ from r²SCAN with the basis correction and the self-energy's diagonal alone missed 26 measured band gaps by 0.3 eV on average (by 14% in the median) and by 0.8 at worst, and was too wide in 6 and too narrow in 20. It lay from 0.19 eV below to 0.78 eV above the 14 measured optical gaps, which excitons can lower, and differed from them by 7% in the median. Spin–orbit coupling was included in those tests."}, "notes": ["For the gap with spin–orbit coupling, each band edge is moved as the coupling moves it in r²SCAN.", "Excitons absorb light below this gap: by some tens of meV in a covalent semiconductor, by up to several tenths of an eV in an oxide, and by 1 to 4 eV where molecular ions or separate groups, such as NO₂⁻ or VO₄³⁻, hold them.", "The remaining notes are on the crystal's structure and ground state.", "r²SCAN binds monovalent Cu in oxides too weakly against divalent Cu and the metal, by about 0.1 eV for each Cu atom in our test against measurement. So it makes Cu₂O unstable against CuO and Cu, though the real one is stable."], "caution": "The crystal's structure or ground state is in some doubt; see the notes after the results.", "values": {"band_gap_eV": 3.25, "gap_type": "direct", "valence_top_at": "Γ", "conduction_bottom_at": "Γ", "least_direct_gap_eV": 3.25, "numerical_error_eV": 0.25, "quasiparticle_weight_at_valence_top": 0.69, "quasiparticle_weight_at_conduction_bottom": 0.73, "gap_between_the_same_states_in_r²SCAN_eV": 1.28, "gap_between_the_same_states_with_bare_exchange_eV": 10.9, "band_gap_with_spin_orbit_eV": 3.17, "least_direct_gap_with_spin_orbit_eV": 3.17}, "measured": ["Measured on Cu2O (cuprite, Pn-3m): band gap 2.17 eV (single crystal, 1.2 K, optical absorption).", "Measured on Cu2O (Pn-3m): band gap 2.0 eV (0 K).", "Measured on Cu2O (Pn-3m): band gap 2.0 eV (bulk).", "Measured on Cu2O (Pn-3m): band gap 2.1 eV (298 K).", "Measured on Cu2O (cuprite, Pn-3m): band gap 2.17 eV.", "Measured on Cu2O (Pn-3m): band gap 2.02 eV."], "structure": {"origin_choice": 2, "cell": {"a": 8.374}, "sites": [["Cu", "16c", 0, 0, 0], ["O", "8a", 0.125, 0.125, 0.125]], "relaxed_in": "r²SCAN", "starting_structure": "a calculated one from the Open Quantum Materials Database"}, "ground_state": {"method": "r²SCAN", "program": "dft", "energy_above_hull_meV_per_atom": 241, "band_gap_eV": 1.28, "magnetic_order": "none"}, "notes_on_the_results": {"notes": ["On 128 k-points, with the screening and the empty bands cut off at 100 eV, G₀W₀'s gap is an unconverged 3.08 eV between the final edge states. Extrapolating the mesh, from 64 and 128 points, changes that by 0.00 eV. The DFT code's own correction for the incomplete basis, taken from two further runs on that finer mesh, one without it and one with it and with the program's own choice of bands and screening cutoff, changes it by +0.17 eV. The numerical error is about ±0.25 eV, mostly from the basis. The basis's share of that error isn't measured for this crystal, but is taken as 40% of the correction, and at least 0.25 eV.", "G₀W₀ more than doubles r²SCAN's gap, so it depends more than usual on that start. In our tests on 14 such crystals (with an extrapolated basis), a start from HSE06 gave 0.1 to 1.3 eV more, with a median of 0.45.", "The compact d levels of Cu converge very slowly with the basis in GW, so where they form a band edge, the gap rests on the DFT code's correction for that basis, and may be off by a few tenths of an eV.", "As is usual, this G₀W₀ takes only the self-energy's diagonal, and linearises the quasiparticle equation. The weights Z are from the runs without the basis correction.", "The DFT code gives the quasiparticle levels and their correction for the basis, and our own scripts extrapolate them in k-points and interpolate them onto a denser mesh of k-points.", "The remaining notes are on the crystal's structure and ground state.", "Another structure of this formula, a measured one (COD 9007497) in space group Pn-3m, lies 215 meV per atom below the crystal."]}, "run_times": {"this_property": ["G₀W₀@r²SCAN quasiparticle energies with their ground state (6 atoms, 4×4×4 k-mesh, 377 bands, 100 eV screening cutoff): 20 s on 4 vCPUs (AMD EPYC).", "G₀W₀@r²SCAN quasiparticle energies with their ground state (6 atoms, 128 k-points, 377 bands, 100 eV screening cutoff): 10 s on 16 vCPUs (AMD EPYC).", "r²SCAN single point with band energies (6 atoms, 4×4×4 k-mesh, bands at 9 k-points): 6 s on 4 vCPUs (AMD EPYC).", "G₀W₀@r²SCAN quasiparticle energies without the basis correction, with their ground state (6 atoms, 128 k-points, 377 bands, 100 eV screening cutoff): 44 s on 4 vCPUs (Intel Xeon).", "G₀W₀@r²SCAN quasiparticle energies with the basis correction, with their ground state (6 atoms, 128 k-points, 243 bands, 100 eV screening cutoff): 44 s on 4 vCPUs (Intel Xeon).", "r²SCAN+SOC single point with band energies (6 atoms, 4×4×4 k-mesh, with a search for the band edges over many further k-points): 6 s on 16 vCPUs (AMD EPYC).", "Together these used 12 vCPU-minutes."]}}